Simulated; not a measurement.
{"formula": "Ba2Pd6GaAs", "space_group": "R-3m", "property": "relaxed structure and formation energy", "method": {"name": "r²SCAN", "program": "dft", "known_error": "On alloys and other crystals with few anions or none in our tests, it missed measured formation enthalpies by 0.05 eV per atom and volumes by 1.5% on average. Its competing phases and elements may have used any of our builds. Put on one zero, their energies agreed within 0.13 meV per atom in nine of ten, but about one magnetic run in fifty ended in another state."}, "notes": ["A learned potential took the relaxation's first steps, and DFT finished it. No distortion of lower symmetry was looked for, except any that an order of spins or orbitals brings, so the crystal may be unstable against one.", "The hull is built from a list of measured and predicted phases of these elements, in the same method. Most of those were relaxed by a learned potential and then loosely by DFT, which in a few left the potential's cell as it was.", "In our tests the cohesive energies of 22 transition metals missed by 0.4 eV per atom on average, and a compound carries its elements' errors in proportion.", "Our list of phases has no other structure of this formula, so none was compared."], "caution": "Some of these results are doubtful; see the notes after them.", "values": {"formation_energy_eV_per_atom": -0.71, "energy_above_hull_meV_per_atom": 31, "cohesive_energy_eV_per_atom": 4.15, "band_gap_eV": 0.0, "states_at_fermi_level_per_eV_per_atom": 0.14, "unenhanced_sommerfeld_coefficient_mJ_per_K2_per_mol_of_atoms": 0.33, "density_g_per_cm3": 8.01, "volume_Å3_per_atom": 21.92, "magnetic_order": "none", "dimensions_of_bonding": 3, "is_polar": false, "nearest_neighbours_Å": {"Pd–As": 2.45, "Pd–Ga": 2.5, "Ba–Pd": 3.29}, "neighbours": {"Ba": "12 Pd (3 at 3.29, 6 at 3.53 and 3 at 3.61 Å), 1 As at 3.70 Å, 3 Ga at 3.94 Å and 3 Ba at 4.21 Å [3 more As at 4.33 Å]", "Pd": "1 As at 2.45 Å, 1 Ga at 2.50 Å, 4 Pd (2 at 2.73 and 2 at 2.90 Å) and 4 Ba (1 at 3.29, 2 at 3.53 and 1 at 3.61 Å)", "Ga": "6 Pd at 2.50 Å", "As": "6 Pd at 2.45 Å and 2 Ba at 3.70 Å"}, "lowest_mixture_of_other_formulas": [{"formula": "BaPd2", "space_group": "Fd-3m", "share_of_atoms": 0.3, "formation_energy_eV_per_atom": -0.648, "structure_is_from": "the Materials Project"}, {"formula": "Pd2Ga", "space_group": "Pnma", "share_of_atoms": 0.3, "formation_energy_eV_per_atom": -0.645, "structure_is_from": "the Materials Project"}, {"formula": "BaPd3As", "space_group": "I4_1md", "share_of_atoms": 0.25, "formation_energy_eV_per_atom": -0.769, "structure_is_by_analogy": true}, {"formula": "BaPdAs", "space_group": "P-6m2", "share_of_atoms": 0.15, "formation_energy_eV_per_atom": -1.069, "structure_is_from": "the Materials Project"}], "energy_above_that_mixture_meV_per_atom": 31}, "structure": {"cell": {"a": 6.667, "c": 17.082}, "sites": [["Ba", "6c", 0, 0, 0.2833], ["Pd", "18h", 0.1364, 0.8636, 0.114], ["Ga", "3a", 0, 0, 0], ["As", "3b", 0, 0, 0.5]], "relaxed_in": "r²SCAN", "before_relaxation": {"source": "a calculated one from the Alexandria database", "space_group": "R-3m", "cell": {"a": 6.719, "c": 17.297}, "sites": [["Ba", "6c", 0, 0, 0.2831], ["Pd", "18h", 0.137, 0.863, 0.1137], ["Ga", "3a", 0, 0, 0], ["As", "3b", 0, 0, 0.5]]}}, "notes_on_the_results": {"notes": ["The states at the Fermi level are averaged over about 0.1 eV. Its bands overlap so little that this average may be what gives it most of them, so they and the Sommerfeld coefficient are only rough.", "The formation energy is relative to bcc Ba, fcc Pd (ferromagnetic in r²SCAN, unlike the real metal; the moments lower that metal by about 10 meV per Pd atom), α-Ga and black As (not its usual form).", "No lower state came from starting with parallel spins.", "It has no gap, as the valence and conduction bands overlap, by at least 0.20 eV.", "Its bands, in r²SCAN, touch or overlap only slightly, and that functional can close a real gap."]}, "run_times": {"relaxation_and_ground_state": ["The learned potential PET-MAD, first guess at the structure, which DFT may not use (10 atoms): 13 s on 4 vCPUs (AMD EPYC).", "r²SCAN single point, 5 runs (10 atoms): from 9 s (162 k-points, light settings) to 17 s (432 k-points) on 4 vCPUs (AMD EPYC), summing to 69 s.", "r²SCAN relaxation (10 atoms, 6×6×6 k-mesh, 6 steps): 12 s on 16 vCPUs (AMD EPYC).", "r²SCAN single point with band energies, 2 runs (10 atoms, 6×6×6 k-mesh): 8 s (bands at 111 k-points) and 18 s (bands at 360 k-points) on 16 vCPUs (AMD EPYC).", "r²SCAN single point with band energies (10 atoms, 6×6×6 k-mesh, bands at 31 k-points): 19 s on 4 vCPUs (AMD EPYC).", "Together these used 17 vCPU-minutes."]}}